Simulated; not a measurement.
{"formula": "BaHfSi3O9", "space_group": "P-6c2", "property": "phonon spectrum", "method": {"name": "harmonic phonons by finite displacements in r²SCAN", "program": "The DFT code for the forces and phonopy 4.13 for the interpolation, with our own scripts for the force constants and sums", "known_error": "In our tests of r²SCAN on insulators without moments, the highest optical frequency at Γ, without any longitudinal shift, was typically 1.3% from the measured one (91 crystals) and the entropy at 298 K 1.2% (62), with nine in ten within about 6 and 4%, but one soft polar mode was 30% too low."}, "notes": ["The force constants are from frozen waves at 4 distinct wavevectors, on a superlattice that is at least 13 Å across.", "The LO–TO splitting is from Born charges and ε∞ found by perturbation theory with r²SCAN.", "The sums over the modes are given whether or not the crystal survives to each temperature, and leave out anharmonicity and thermal expansion.", "An instability between the calculated wavevectors could be missed, as could a weak one to a uniform strain.", "The Debye temperature is that of a Debye spectrum with the same mean frequency, and can lie far from the usual one, which rests on the sound waves.", "The dispersion's lines are in the reciprocal axes of the conventional cell, and run from Γ up to the wave that doubles the primitive cell. A point with * is interpolated, which is least sure for the lowest branches, and can make a real mode imaginary. At ζ = 0 the longitudinal modes have their shift for that direction.", "The values leave out spin–orbit coupling.", "The remaining notes are on the crystal's structure and ground state.", "The gap in r²SCAN is typically 20 to 30% too narrow, by our tests."], "structure": {"cell": {"a": 6.772, "c": 10.021}, "sites": [["Ba", "2a", 0, 0, 0], ["Hf", "2c", "1/3", "2/3", 0], ["Si", "6k", 0.4443, 0.0529, 0.25], ["O", "6k", 0.4202, 0.2827, 0.25], ["O", "12l", 0.0869, 0.4081, 0.1165]], "relaxed_in": "r²SCAN", "starting_structure": "a calculated one from the Materials Project"}, "values": {"has_imaginary_modes": false, "highest_frequency_cm-1": 1127, "optical_frequencies_at_gamma_cm-1": [61, 63, 72, 72, 108, 108, 118, 118, 135, 135, 152, 158, 159, 159, 161, 161, 177, 200, 200, 201, 201, 216, 216, 225, 235, 252, 257, 288, 288, 308, 308, 314, 339, 354, 359, 359, 373, 373, 383, 383, 390, 390, 423, 444, 444, 451, 451, 484, 502, 502, 513, 513, 526, 540, 566, 572, 591, 631, 637, 752, 752, 752, 752, 930, 930, 941, 943, 943, 960, 960, 969, 969, 976, 978, 1010, 1029, 1029, 1031, 1031, 1049, 1127], "frequencies_at_zone_boundary_cm-1": {"M": [33, 55, 59, 60, 70, 72, 89, 90, 103, 113, 126, 127, 130, 134, 154, 170, 171, 179, 182, 187, 191, 200, 200, 203, 207, 218, 226, 234, 238, 248, 263, 268, 289, 299, 320, 356, 359, 367, 368, 374, 377, 381, 392, 393, 408, 442, 454, 468, 473, 485, 485, 502, 505, 511, 517, 540, 545, 558, 561, 562, 634, 635, 740, 748, 755, 776, 914, 927, 939, 941, 959, 964, 971, 977, 977, 977, 1000, 1016, 1024, 1038, 1039, 1046, 1094, 1095], "L": [52, 52, 60, 60, 82, 82, 99, 99, 110, 110, 117, 117, 143, 143, 160, 160, 168, 168, 176, 176, 189, 189, 209, 209, 213, 213, 235, 235, 240, 240, 271, 271, 296, 296, 332, 332, 366, 366, 368, 368, 377, 377, 395, 395, 427, 427, 463, 463, 470, 470, 489, 489, 516, 516, 532, 532, 552, 552, 561, 561, 634, 634, 744, 744, 763, 763, 922, 922, 932, 932, 965, 965, 970, 970, 978, 978, 1016, 1016, 1034, 1034, 1041, 1041, 1092, 1092], "A": [55, 55, 55, 55, 66, 66, 107, 107, 107, 107, 107, 107, 145, 145, 145, 145, 166, 166, 191, 191, 191, 191, 203, 203, 203, 203, 236, 236, 277, 277, 298, 298, 298, 298, 328, 328, 370, 370, 370, 370, 383, 383, 383, 383, 396, 396, 448, 448, 448, 448, 502, 502, 508, 508, 508, 508, 565, 565, 574, 574, 635, 635, 752, 752, 752, 752, 935, 935, 935, 935, 965, 965, 965, 965, 977, 977, 1026, 1026, 1030, 1030, 1030, 1030, 1117, 1117]}, "dispersion_cm-1": {"(ζ, 0, 0)": {"ζ = 0": [0, 0, 0, 61, 63, 72, 72, 108, 118, 118, 123, 135, 135, 152, 158, 159, 161, 161, 161, 177, 200, 200, 201, 216, 216, 218, 225, 235, 252, 257, 288, 288, 308, 314, 314, 339, 354, 359, 359, 373, 383, 383, 390, 390, 395, 423, 444, 451, 451, 484, 491, 502, 502, 513, 513, 526, 540, 566, 572, 591, 631, 637, 752, 752, 752, 784, 930, 941, 943, 943, 960, 960, 967, 969, 969, 976, 978, 1010, 1029, 1029, 1031, 1049, 1100, 1127], "ζ = 1/4*": [40, 43, 53, 66, 68, 69, 79, 106, 110, 113, 117, 131, 131, 136, 155, 164, 164, 164, 175, 184, 198, 198, 199, 208, 215, 221, 226, 232, 247, 249, 276, 281, 294, 304, 317, 353, 355, 364, 370, 371, 380, 381, 391, 400, 405, 416, 451, 459, 459, 488, 493, 503, 510, 512, 512, 526, 540, 562, 567, 580, 630, 635, 747, 751, 753, 779, 926, 929, 940, 942, 959, 962, 970, 972, 976, 977, 981, 1013, 1031, 1034, 1041, 1044, 1098, 1110], "ζ = 1/2": [33, 55, 59, 60, 70, 72, 89, 90, 103, 113, 126, 127, 130, 134, 154, 170, 171, 179, 182, 187, 191, 200, 200, 203, 207, 218, 226, 234, 238, 248, 263, 268, 289, 299, 320, 356, 359, 367, 368, 374, 377, 381, 392, 393, 408, 442, 454, 468, 473, 485, 485, 502, 505, 511, 517, 540, 545, 558, 561, 562, 634, 635, 740, 748, 755, 776, 914, 927, 939, 941, 959, 964, 971, 977, 977, 977, 1000, 1016, 1024, 1038, 1039, 1046, 1094, 1095]}, "(ζ, ζ, 0)": {"ζ = 0": [0, 0, 0, 61, 63, 72, 72, 108, 118, 118, 123, 135, 135, 152, 158, 159, 161, 161, 161, 177, 200, 200, 201, 216, 216, 218, 225, 235, 252, 257, 288, 288, 308, 314, 314, 339, 354, 359, 359, 373, 383, 383, 390, 390, 395, 423, 444, 451, 451, 484, 491, 502, 502, 513, 513, 526, 540, 566, 572, 591, 631, 637, 752, 752, 752, 784, 930, 941, 943, 943, 960, 960, 967, 969, 969, 976, 978, 1010, 1029, 1029, 1031, 1049, 1100, 1127], "ζ = 1/3*": [31, 53, 54, 69, 75, 84, 85, 86, 103, 116, 118, 122, 127, 142, 156, 166, 173, 180, 185, 193, 196, 197, 199, 199, 203, 222, 225, 229, 241, 248, 266, 268, 278, 300, 313, 354, 365, 368, 369, 369, 377, 385, 393, 394, 418, 453, 460, 464, 469, 472, 489, 493, 507, 509, 529, 539, 539, 558, 559, 559, 634, 638, 739, 751, 756, 772, 911, 924, 939, 940, 959, 964, 971, 975, 978, 978, 1009, 1012, 1022, 1038, 1044, 1059, 1081, 1091], "ζ = 1/2": [33, 55, 59, 60, 70, 72, 89, 90, 103, 113, 126, 127, 130, 134, 154, 170, 171, 179, 182, 187, 191, 200, 200, 203, 207, 218, 226, 234, 238, 248, 263, 268, 289, 299, 320, 356, 359, 367, 368, 374, 377, 381, 392, 393, 408, 442, 454, 468, 473, 485, 485, 502, 505, 511, 517, 540, 545, 558, 561, 562, 634, 635, 740, 748, 755, 776, 914, 927, 939, 941, 959, 964, 971, 977, 977, 977, 1000, 1016, 1024, 1038, 1039, 1046, 1094, 1095]}, "(0, 0, ζ)": {"ζ = 0": [0, 0, 0, 63, 69, 72, 72, 108, 108, 118, 118, 135, 135, 153, 158, 159, 159, 161, 161, 177, 200, 200, 201, 201, 216, 216, 235, 252, 257, 286, 288, 288, 308, 308, 314, 339, 359, 359, 370, 373, 373, 383, 383, 390, 390, 423, 444, 444, 451, 451, 484, 502, 502, 513, 513, 526, 541, 566, 572, 591, 631, 637, 752, 752, 752, 752, 930, 930, 943, 943, 960, 960, 969, 969, 976, 978, 1010, 1029, 1029, 1031, 1031, 1049, 1101, 1127], "ζ = 1/4*": [29, 29, 52, 64, 70, 70, 72, 106, 106, 115, 115, 139, 139, 143, 148, 148, 156, 174, 177, 177, 197, 197, 201, 201, 212, 212, 231, 249, 263, 285, 291, 291, 305, 305, 318, 336, 363, 363, 374, 374, 378, 381, 381, 388, 388, 414, 445, 445, 450, 450, 490, 504, 504, 512, 512, 516, 552, 567, 571, 585, 633, 637, 752, 752, 752, 752, 931, 931, 940, 940, 962, 962, 968, 968, 976, 978, 1014, 1029, 1029, 1031, 1031, 1041, 1107, 1125], "ζ = 1/2": [55, 55, 55, 55, 66, 66, 107, 107, 107, 107, 107, 107, 145, 145, 145, 145, 166, 166, 191, 191, 191, 191, 203, 203, 203, 203, 236, 236, 277, 277, 298, 298, 298, 298, 328, 328, 370, 370, 370, 370, 383, 383, 383, 383, 396, 396, 448, 448, 448, 448, 502, 502, 508, 508, 508, 508, 565, 565, 574, 574, 635, 635, 752, 752, 752, 752, 935, 935, 935, 935, 965, 965, 965, 965, 977, 977, 1026, 1026, 1030, 1030, 1030, 1030, 1117, 1117]}}, "density_of_states": {"bin_width_cm-1": 100, "percent_of_modes": [9, 18, 13, 13, 9, 10, 2, 5, 0, 12, 9, 1]}, "mean_frequency_cm-1": 470, "mean_frequency_by_element_cm-1": {"Ba": 83, "Hf": 163, "Si": 598, "O": 505}, "debye_temperature_of_the_mean_frequency_K": 902, "widest_gap_cm-1": 127, "branch_groups": [{"branches": 60, "range_cm-1": [0, 591], "kinetic_energy_percent": {"O": 64, "Si": 16}}, {"branches": 2, "range_cm-1": [630, 638], "kinetic_energy_percent": {"O": 51, "Si": 48}}, {"branches": 4, "range_cm-1": [739, 784], "kinetic_energy_percent": {"Si": 57, "O": 43}}, {"branches": 4, "range_cm-1": [911, 943], "kinetic_energy_percent": {"O": 68, "Si": 32}}, {"branches": 12, "range_cm-1": [959, 1059], "kinetic_energy_percent": {"O": 72, "Si": 28}}, {"branches": 2, "range_cm-1": [1081, 1127], "kinetic_energy_percent": {"O": 67, "Si": 33}}], "zero_point_energy_meV_per_atom": 87.4, "vibrational_free_energy_meV_per_atom": {"50 K": 87, "100 K": 85, "200 K": 77, "298 K": 62, "600 K": -16, "1000 K": -172}, "vibrational_entropy_J_per_K_mol_atoms": {"50 K": 1.6, "100 K": 5.0, "200 K": 11.8, "298 K": 17.7, "600 K": 31.2, "1000 K": 42.9}, "isochoric_heat_capacity_J_per_K_mol_atoms": {"50 K": 3.0, "100 K": 7.1, "200 K": 12.9, "298 K": 16.5, "600 K": 21.7, "1000 K": 23.6}, "isochoric_specific_heat_at_298_K_J_per_g_K": 0.426, "mean_on_site_force_constant_N_per_m": {"Ba": 73, "Hf": 412, "Si": 752, "O": 331}, "rms_displacement_along_one_axis_at_298_K_Å": {"Ba": 0.11, "Hf": 0.067, "Si": 0.067, "O": 0.094}, "rms_displacement_along_one_axis_at_0_K_Å": {"Ba": 0.042, "Hf": 0.029, "Si": 0.041, "O": 0.058}, "rms_displacement_by_axis_at_298_K_Å": {"Ba": {"c": 0.133, "perpendicular to c": 0.096}, "Hf": {"c": 0.062, "perpendicular to c": 0.07}, "Si": {"c": 0.071, "perpendicular to c": 0.066}, "O": {"c": 0.102, "perpendicular to c": 0.089}}}, "ground_state": {"method": "r²SCAN", "program": "dft", "energy_above_hull_meV_per_atom": 0, "magnetic_order": "none"}, "notes_on_the_results": {"notes": ["The optical frequencies at Γ are without the shift of the longitudinal modes, which takes none above the highest.", "The zone's boundary is listed only where a wave doubles the cell. The softest mode there has 80% of its kinetic energy on Ba and 14% on O, and moves the atoms mostly along c. Ba moves furthest."]}, "run_times": {"this_property": ["r²SCAN single point (28 atoms, 48 k-points): 33 s on 4 vCPUs (AMD EPYC).", "r²SCAN single point, 71 runs: from 11 s (28 atoms, 48 k-points) to 73 s (56 atoms, 24 k-points) on 16 vCPUs, summing to 31 min.", "r²SCAN DFPT permittivity and Born charges with their ground state (28 atoms, 48 k-points, further k-points of its own for the field's response): 22 s on 16 vCPUs (AMD EPYC).", "phonopy, phonon spectrum and thermal properties from given force constants (28 atoms): 6 s on 4 vCPUs (AMD EPYC).", "phonopy, phonon density of states from given force constants (28 atoms): 3 s on 4 vCPUs (AMD EPYC).", "phonopy, phonon dispersion from given force constants (28 atoms): 2 s on 4 vCPUs (AMD EPYC).", "Together these used 8.4 vCPU-hours."]}}